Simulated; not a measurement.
{"formula": "Ba3Al3P5", "space_group": "R-3c", "property": "relaxed structure and formation energy", "method": {"name": "r²SCAN+rVV10", "program": "dft", "known_error": "On compounds with a large volume per atom in our tests, it missed measured formation enthalpies by 0.06 eV per atom and volumes by 1.7% on average. Its competing phases and elements may have used any of our builds. Put on one zero, their energies agreed within 0.13 meV per atom in nine of ten, but about one magnetic run in fifty ended in another state."}, "notes": ["A learned potential took the relaxation's first steps, and DFT finished it. No distortion of lower symmetry was looked for, except any that an order of spins or orbitals brings, so the crystal may be unstable against one.", "The hull is built from a list of measured and predicted phases of these elements, in the same method. Most of those were relaxed by a learned potential and then loosely by DFT, which in a few left the potential's cell as it was.", "A label such as Ba1 counts that element's sites, in the structure's order.", "The formation energy is relative to bcc Ba, fcc Al and black P (measured enthalpies usually start from red P or else from white P, which lies higher).", "Our list of phases has no other structure of this formula, so none was compared.", "The gap in r²SCAN+rVV10 is typically 20 to 30% too narrow, by our tests."], "values": {"formation_energy_eV_per_atom": -1.121, "energy_above_hull_meV_per_atom": 0, "cohesive_energy_eV_per_atom": 4.36, "band_gap_eV": 1.72, "gap_is_direct": false, "least_direct_gap_eV": 1.79, "density_g_per_cm3": 3.62, "volume_Å3_per_atom": 27.04, "magnetic_order": "none", "dimensions_of_bonding": 3, "is_polar": false, "nearest_neighbours_Å": {"Al–P": 2.32, "Ba–P": 3.15}, "neighbours": {"Ba1": "6 P at 3.16 Å [BaP₆ octahedron, angles 77 to 105°]", "Ba2": "6 P (3 at 3.18 and 3 at 3.65 Å)", "Ba3": "7 P at 3.15 to 3.76 Å and 4 Al (1 at 3.57, 1 at 3.68 and 2 at 3.70 Å) [1 more P at 4.30 Å]", "Al1 and Al2": "4 P at 2.32 to 2.46 Å [AlP₄ tetrahedron, angles 100 to 123°]", "P1": "2 Al at 2.32 Å (126° apart) and 4 Ba (2 at 3.37 and 2 at 3.44 Å)", "P2": "2 Al at 2.35 and 2.36 Å (79° apart) and 4 Ba at 3.15 to 3.35 Å", "P3": "3 Al (1 at 2.40, 1 at 2.44 and 1 at 2.46 Å) and 4 Ba at 3.16 to 3.76 Å"}, "shortest_distances_of_other_pairs_Å": {"Al–Al": 2.99}, "lowest_mixture_of_other_formulas": [{"formula": "Ba3Al2P4", "space_group": "Pnma", "share_of_atoms": 0.818, "formation_energy_eV_per_atom": -1.192, "structure_is_from": "the Materials Project"}, {"formula": "AlP", "space_group": "F-43m", "share_of_atoms": 0.182, "formation_energy_eV_per_atom": -0.729, "structure_is_from": "the Materials Project"}], "energy_above_that_mixture_meV_per_atom": -13}, "measured": ["Measured at 200 K: a = 14.589 Å and c = 28.990 Å (He et al., Inorganic Chemistry, 2012; COD 4331792). The relaxed volume is 0.2% larger. In the measured cell, the relaxed fractional coordinates put every atom within 0.02 Å of its measured place.", "Measured: density 3.624 g/cm³ (rhombohedral, 200 K, X-ray density).", "Measured: volume 26.99 Å³/atom (200 K, diffraction)."], "structure": {"cell": {"a": 14.593, "c": 29.032}, "sites": [["Ba", "6a", 0, 0, 0.25], ["Ba", "12c", 0, 0, 0.1006], ["Ba", "36f", 0.0231, 0.473, 0.3262], ["Al", "18e", 0.2704, 0, 0.25], ["Al", "36f", 0.0311, 0.4763, 0.0485], ["P", "18e", 0.6347, 0, 0.25], ["P", "36f", 0.0416, 0.2269, 0.9303], ["P", "36f", 0.0634, 0.2018, 0.3116]], "relaxed_in": "r²SCAN+rVV10", "before_relaxation": {"source": "a measured one from the Crystallography Open Database", "space_group": "R-3c", "cell": {"a": 14.589, "c": 28.99}, "sites": [["Ba", "6a", 0, 0, 0.25], ["Ba", "12c", 0, 0, 0.1011], ["Ba", "36f", 0.0225, 0.473, 0.3262], ["Al", "18e", 0.2705, 0, 0.25], ["Al", "36f", 0.0314, 0.476, 0.0485], ["P", "18e", 0.6344, 0, 0.25], ["P", "36f", 0.0415, 0.2267, 0.93], ["P", "36f", 0.0633, 0.2013, 0.3115]]}}, "notes_on_the_results": {"notes": ["Through its 6 P, Ba1 shares faces with 2 Ba, edges with 6 Ba and 3 Al, and corners with 12 Al. Through its 6 P, Ba2 shares faces with 4 Ba, edges with 3 Al, and corners with 6 Ba (Ba–P–Ba 113 to 119°) and 9 Al. Through its 7 P, Ba3 shares faces with 2 Ba, edges with 3 Ba and 6 Al, and corners with 9 Ba and 4 Al. Through its 4 P, each Al shares edges with 5 Ba and 2 Al, and corners with 6 Ba and 2 Al (Al–P–Al 115 to 126°).", "The relaxed crystal is itself among the listed phases, one from the Materials Project, and the Materials Project or the COD lists a sample in its space group.", "No moments survive from a start with parallel spins.", "The band gap is indirect, from the zone-boundary point k = (0, 0.5, 1) to Γ. The least direct gap lies at a point near k = (0.14, 0.14, 0). Here k is in the reciprocal axes of the conventional cell."]}, "run_times": {"relaxation_and_ground_state": ["The learned potential PET-MAD, first guess at the structure, which DFT may not use (66 atoms): 10 s on 4 vCPUs (Intel Xeon).", "r²SCAN+rVV10 single point, 2 runs (66 atoms): 26 s (3×3×3 k-mesh) and 34 s (9 k-points, spin-polarised) on 16 vCPUs (AMD EPYC).", "r²SCAN+rVV10 relaxation (66 atoms, 9 k-points, 5 steps): 23 s on 16 vCPUs (AMD EPYC).", "r²SCAN+rVV10 single point with band energies, 2 runs (66 atoms, 9 k-points): 44 s (bands at 25 k-points) and 59 s (bands at 32 k-points) on 16 vCPUs (AMD EPYC).", "Together these used 50 vCPU-minutes."]}}